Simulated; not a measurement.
{"formula": "LaPdP", "space_group": "P6_3/mmc", "property": "Seebeck coefficient against doping and temperature", "of": {"carriers": "holes"}, "method": {"name": "Boltzmann equation at a constant relaxation time, on r²SCAN's bands with spin–orbit coupling", "program": "The DFT code and BoltzTraP2 26.3.1", "known_error": "In our tests on six undoped semimetals at 300 K, it had the wrong sign in four, and missed the measured coefficients by 9 to 177 μV/K. In later tests with the DFT code on ScAs and WSi₂, whose bands overlap by over 1 eV, it had the right signs, and missed their small coefficients by up to 7 μV/K. Our only test on a doped crystal whose bands overlap by over 0.1 eV in r²SCAN was Cu₃SbSe₄, which is really a semiconductor, and there it missed measured coefficients by up to 340 μV/K. Our checks add no k-points between the lines that a note describes, so a value can occasionally be off by several times what they show, above all where many bands cross near an edge, as in a supercell."}, "notes": ["Each mass is that of one parabolic band with as many holes and the same conductivity or Seebeck coefficient. Those are of the holes alone, and count the undoped crystal's own among them.", "The values without an axis are for grains of all orientations side by side.", "While one sign of carrier conducts, the coefficient depends on how the relaxation time changes with energy, and not on its length. The second set of values has scattering in proportion to the density of states, which in doped crystals missed measurements by more, nearly always falling short, and sometimes had the wrong sign. Among undoped semimetals it had the measured sign in CoSi, NbP, NbAs, TaAs and ScAs, but on r²SCAN's bands not in Fe₂VAl.", "Doping only moves the Fermi level in the static crystal's bands, which is crude at 10²¹ per cm³. Phonon drag and polarons are left out, and whether the crystal can be so doped or so heated isn't calculated."], "caution": "Some of these results are doubtful; see the notes after them.", "values": {"net_doping_per_cm3": [1e+18, 1e+19, 1e+20, 1e+21], "seebeck_coefficient_microvolt_per_K": {"300 K": [-4, -4, -3, 10], "600 K": [-6, -6, -5, 17], "900 K": [-6, -6, -4, 22]}, "seebeck_coefficient_with_scattering_by_density_of_states_microvolt_per_K": {"300 K": [25, 25, 24, 21], "600 K": [50, 50, 49, 27], "900 K": [60, 60, 58, 30]}, "seebeck_coefficient_by_axis_microvolt_per_K": {"a": {"300 K": [-4, -4, -3, 12], "600 K": [-3, -3, -1, 20], "900 K": [3, 3, 5, 26]}, "c": {"300 K": [-7, -7, -6, null], "600 K": [-37, -36, -33, -10], "900 K": [-82, -81, -76, -24]}}, "conductivity_over_relaxation_time_1e18_per_ohm_m_s": {"300 K": [63, 63, 63, 67], "600 K": [65, 65, 65, 70], "900 K": [68, 68, 68, 73]}, "conductivity_over_relaxation_time_by_axis_1e18_per_ohm_m_s": {"a": {"300 K": [86, 86, 85, 93], "600 K": [87, 87, 87, 97], "900 K": [91, 91, 91, 100]}, "c": {"300 K": [19, 19, 19, null], "600 K": [20, 20, 19, 16], "900 K": [22, 22, 21, 17]}}, "undoped_seebeck_coefficient_microvolt_per_K": {"300 K": -4, "600 K": -6, "900 K": -6}, "undoped_seebeck_coefficient_with_scattering_by_density_of_states_microvolt_per_K": {"300 K": 25, "600 K": 50, "900 K": 60}, "undoped_seebeck_coefficient_by_axis_microvolt_per_K": {"a": {"300 K": -4, "600 K": -3, "900 K": 3}, "c": {"300 K": -7, "600 K": -37, "900 K": -82}}, "undoped_conductivity_over_relaxation_time_1e18_per_ohm_m_s": {"300 K": 63, "600 K": 65, "900 K": 68}, "undoped_conductivity_over_relaxation_time_by_axis_1e18_per_ohm_m_s": {"a": {"300 K": 86, "600 K": 87, "900 K": 91}, "c": {"300 K": 19, "600 K": 20, "900 K": 22}}, "undoped_carriers_of_each_sign_per_cm3": {"300 K": 5e+20, "600 K": 5.6e+20, "900 K": 6.7e+20}, "fermi_level_below_the_valence_band_top_eV": {"300 K": [0.42, 0.43, 0.44, 0.61], "600 K": [0.44, 0.44, 0.45, 0.61], "900 K": [0.47, 0.47, 0.48, 0.62]}, "conductivity_mass_in_electron_masses": {"300 K": [0.35, 0.35, 0.36, 0.44], "600 K": [0.37, 0.37, 0.37, 0.45], "900 K": [0.4, 0.4, 0.4, 0.48]}, "seebeck_mass_in_electron_masses": {"300 K": [0.51, 0.51, 0.51, 0.52], "600 K": [0.51, 0.51, 0.51, 0.53], "900 K": [0.52, 0.52, 0.52, 0.55]}, "highest_power_factor_over_relaxation_time_1e10_W_per_m_K2_s": {"300 K": 0.7, "600 K": 2.1, "900 K": 3.5}, "doping_at_that_power_factor_per_cm3": {"300 K": 1e+21, "600 K": 1e+21, "900 K": 1e+21}, "seebeck_coefficient_at_that_power_factor_microvolt_per_K": {"300 K": 10, "600 K": 17, "900 K": 22}, "overlap_of_these_bands_eV": 0.61}, "structure": {"cell": {"a": 4.277, "c": 8.005}, "sites": [["La", "2a", 0, 0, 0], ["Pd", "2c", "1/3", "2/3", 0.25], ["P", "2d", "1/3", "2/3", 0.75]], "relaxed_in": "r²SCAN", "starting_structure": "a calculated one from the Materials Project"}, "ground_state": {"method": "r²SCAN", "program": "dft", "energy_above_hull_meV_per_atom": 0, "magnetic_order": "none"}, "notes_on_the_results": {"notes": ["The undoped crystal's own electrons and holes change the coefficient by 10 μV/K or more up to 10²⁰ per cm³ at 300 K, up to 10²¹ at 600 K and up to 10²¹ at 900 K, and the second set's often at heavier doping and lower temperature too. Those values, of which some even have their sign reversed, hang on the overlap, and on giving electrons and holes the same relaxation time. r²SCAN can close a real gap. HSE06 gives these bands no gap.", "The bands have an overlap of 0.61 eV, against an overlap of 0.64 eV without spin–orbit coupling. A narrow gap or an overlap can change much with the method, and these results with it. r²SCAN puts empty f bands too low and filled ones too high, so these results would be unreliable if the narrow f bands of La lay near a band edge, which this calculation doesn't tell.", "Within 0.3 eV of their top, the valence bands have maxima at Γ (one valley).", "The sums count the calculated bands' states within 1.2 eV of the band edges, with BoltzTraP2's limit on the Fermi function's argument (fd._FD_XMAX) set to 60. For the second set, our script finds the mean squared velocity at each energy in bins of 0.005 meV, on up to eight randomly shifted k-meshes.", "BoltzTraP2 interpolated the bands from 3,714 k-points that symmetry leaves distinct, and misses further points near the edges by about 1 meV. The crystal's lattice planes lie up to 8.0 Å apart, so each k-point near a band edge was put on a line of 20 across the zone, at right angles to those planes. As a check, the sums were repeated with lines of half as many, and with a Fourier series that is smoother from one line to the next, and on a coarser mesh of the interpolated bands, each time with other random shifts. That changes the given tables of Seebeck coefficients and conductivities by 5% or less, with a coefficient's size taken as at least 86 μV/K and at most 500. Any that it changes by over 5%, or doesn't give, is null, as is an axis's coefficient wherever its conductivity is. So is any mass or power factor that rests on one, or itself changes by over 10%, or whose best doping isn't settled.", "If the real crystal has a gap, even HSE06 may leave it too narrow or closed, since the structure was relaxed without one, which can move the bonds that set it.", "The undoped values hang on the overlap, and the coefficient above all on the assumption that electrons and holes have the same relaxation time. At 300, 600 and 900 K the two sets disagree even in its sign, so the bands alone don't settle it.", "The highest power factor is sought among the dopings of 10¹⁷ to 10²¹ per cm³ that give the coefficient the carriers' own sign, and leave the Fermi level within 0.5 eV of the overlap. At 300, 600 and 900 K it is still rising at one of those limits. At 300, 600 and 900 K its coefficient is under 100 μV/K in size, so the carriers' own conduction of heat would leave a poor thermoelectric."]}, "run_times": {"this_property": ["r²SCAN+SOC single point with band energies, 4 runs (6 atoms, 500 k-points): from 9 s (bands at 36 k-points) to 24 s (bands at 250 k-points) on 16 vCPUs (AMD EPYC), summing to 74 s.", "r²SCAN+SOC single point with band energies, 13 runs (6 atoms, 500 k-points): from 2.1 min to 4.0 min (both of those: bands at 232 k-points) on 4 vCPUs (Intel Xeon), summing to 34 min.", "BoltzTraP2, band interpolation and Boltzmann transport, 3 runs (6 atoms, 8 bands): from 3.4 min (3,149 irreducible k-points) to 6.3 min (3,714 irreducible k-points) on 16 vCPUs, summing to 14 min.", "BoltzTraP2, band interpolation and Boltzmann transport (6 atoms, 8 bands, 3,714 irreducible k-points): 2.8 min on 4 vCPUs (AMD EPYC).", "BoltzTraP2, band interpolation and search for valleys (6 atoms, 8 bands, 705 irreducible k-points): 35 s on 4 vCPUs (AMD EPYC).", "Together these used 6.7 vCPU-hours."]}}